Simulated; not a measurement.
{"material": "amorphous InGaZnO₄", "defect": "Pb in place of Ga", "method": "These results are calculated by density functional theory, in the hybrid HSE06 unless a key names another functional. The film is modelled by 6 periodic cells, with no surface, which were chosen from 8 for a low energy and a wide gap. First the learned potential PET-MAD-S 1.6 quenched them from the melt at about 60 K/ps, with springs to keep hot anions from pairing. r²SCAN then aged each by keeping whichever of over 100 local disturbances lowered it, and r²SCAN+rVV10 relaxed it to zero stress. Plain r²SCAN then relaxed its atoms once more. Each site is a random Ga atom of a cell. The film only relaxes about the defect, and isn't melted or annealed with it, so an impurity that was there during growth may be bonded otherwise. Our plane-wave PAW DFT code relaxed each charge at fixed volume and spin, first in r²SCAN (500 eV) from distorted starts and from the neighbouring charges' structures, and then in HSE06 (450 eV) from the best of those, at the k-point (¼, ¼, ¼), with Γ too for the band edges. Spin–orbit coupling and zero-point motion are left out. Charged cells have Kumagai and Oba's correction, and vertical levels that of Gake et al., both in our own code, with the film's dielectric constants from perturbation theory in r²SCAN, at Γ in one to three of its cells.", "known_error": "In our tests, mostly on vacancies, H and main-group guests in oxides and nitrides, a site's thermodynamic level in HSE06 moved by 0.05 eV in VASP at the same structures (root mean square), by 0.2 in a cell four times as large, and by 0.2 with 60% more starts, which moved a mean of six sites by 0.1. Most hardly moved, and a few by 1 eV or more. Those starts moved HSE06's vertical levels by 0.4 eV, and formation energies in both HSE06 and r²SCAN by 0.2, apart from two sites in Si₃N₄. Where we compared them, HSE06's gaps of such cells lay from about 1.5 eV under measured ones (SiO₂ and AlN) to about 1 over (Nb₂O₅), so whether a level near an edge is in a real film's gap isn't settled.", "check_against_measurements": "In HSE06, eleven vertical levels in amorphous oxides were 0.9 eV from measured absorption, photoemission and detrapping energies (root mean square), which misses our bar of 0.6, though an absorption also has the attraction that these leave out. The error in a change was 1.2 eV, against 2.1 for predicting none. HSE06's thermodynamic levels in two silicate glasses failed against redox potentials in melts: under 80% of pairs were in order, and changes were worse than predicting none. A melt compensates each charge and these cells don't, and the errors follow the defect's charge, by about 1 eV for each unit.", "definitions": "A level is the Fermi level at which two relaxed charges are equal in energy, whatever barrier lies between them. A vertical level keeps the atoms of its first charge, and has no attraction between electron and hole. Each method's edges are its own highest filled and lowest empty levels of the same cell with nothing added. They can be tail states, and they and the film's own traps can lie on the miscoordinated atoms that a fast quench leaves. U is the level at which a charge gains an electron less that at which it loses one. It is given only at sites where every carrier is on or beside the defect, and the spin on the Pb changes in both steps with no bond between anions made or broken, so its mean needn't be the difference of the mean levels. A carrier counts as spread if under about half of it lies in a sphere of 15 atoms' volume. So small a cell can't hold a shallow, hydrogen-like state. A state with no unpaired electron is spin-restricted. Each method has its own state of each charge, which is the lowest that it found, except that one with a spread carrier has to be 0.7 eV lower to count, and one with a carrier trapped elsewhere 0.5 eV. Charges that weren't tried can be lower, as the film itself can trap further carriers. A bond is any contact within 0.45 Å of the covalent radii's sum that no third atom bridges at over 80°. Formation energies have the Fermi level at the method's own valence edge, and exchange atoms with fcc Pb and α-Ga. They leave out what the glass itself gained, where undoing the defect shows a gain. If the Pb held all the change, its formal valence would be the charge plus 3. An atom's spin or share is that in its Voronoi cell.", "charges_tried": ["+1", "0", "−1"], "site": "5 of 6", "place_angstrom": [9.62, 3.79, 11.62], "bonds_of_the_Ga_that_was_there_in_r2scan": "O at 1.83, O at 1.85, O at 1.85, O at 1.88 Å", "the_host_cells_atoms_by_number_of_bonds_in_r2scan": {"Ga": {"4": 8, "5": 6, "6": 1}, "In": {"5": 9, "6": 6}, "O": {"3": 26, "4": 33, "5": 1}, "Zn": {"4": 9, "5": 6}}, "structure_before_relaxing_made_from_the_r2scan_host": {"lattice_angstrom": [[10.6, -0.059, 0.395], [-0.066, 11.175, 0.141], [0.393, 0.138, 10.858]], "positions_angstrom": {"Ga1": [1.38, 1.58, 4.5], "Ga2": [7.53, 7.0, 7.79], "Ga3": [6.83, 8.03, 1.94], "Ga4": [9.24, 5.79, 5.77], "Ga5": [1.79, 3.6, 10.09], "Ga6": [7.7, 9.01, 9.91], "Ga7": [8.9, 9.95, 2.84], "Ga8": [10.63, 9.94, 10.48], "Ga9": [6.16, 10.02, 4.34], "Ga10": [10.18, 0.3, 7.82], "Ga11": [4.55, 5.73, 8.02], "Ga12": [0.6, 0.94, 1.08], "Ga13": [3.79, 7.86, 2.95], "Ga14": [2.96, 10.73, 3.1], "In15": [4.74, 8.88, 8.29], "In16": [4.04, 1.18, 6.01], "In17": [5.61, 6.95, 5.17], "In18": [6.97, 5.19, 2.85], "In19": [2.23, 6.42, 6.03], "In20": [8.05, 1.34, 9.71], "In21": [6.56, 4.03, 5.97], "In22": [4.73, 2.64, 8.94], "In23": [10.04, 5.07, 8.82], "In24": [2.7, 0.05, 8.93], "In25": [8.59, 1.82, 3.44], "In26": [10.65, 8.45, 7.77], "In27": [0.81, 7.82, 3.64], "In28": [9.82, 7.12, 0.9], "In29": [0.23, 4.5, 3.02], "O30": [0.6, 2.84, 11.37], "O31": [8.21, 6.08, 9.19], "O32": [2.21, 4.14, 2.46], "O33": [0.51, 6.43, 2.05], "O34": [2.48, 11.25, 4.87], "O35": [0.88, 3.6, 8.49], "O36": [1.32, 8.24, 10.39], "O37": [10.33, 5.34, 10.89], "O38": [8.12, 6.76, 2.06], "O39": [5.58, 7.15, 3.04], "O40": [2.74, 2.77, 5.14], "O41": [0.54, 1.57, 6.31], "O42": [2.83, 6.67, 3.99], "O43": [5.39, 4.55, 9.18], "O44": [3.86, 10.44, 7.25], "O45": [8.47, 1.33, 7.61], "O46": [1.84, 1.09, 2.49], "O47": [6.68, 8.7, 5.5], "O48": [3.15, 2.37, 10.46], "O49": [8.86, 3.96, 2.55], "O50": [7.97, 11.05, 4.67], "O51": [1.2, -0.35, -0.07], "O52": [6.78, 8.56, 8.34], "O53": [3.13, 1.77, 7.86], "O54": [9.65, 8.81, 4.06], "O55": [5.58, 0.54, 4.77], "O56": [8.51, 3.34, 10.25], "O57": [6.19, 5.92, 7.02], "O58": [2.16, 9.14, 2.52], "O59": [5.65, 2.38, 6.96], "O60": [4.06, 10.01, 10.06], "O61": [4.07, 7.58, 6.56], "O62": [4.29, 9.35, 4.07], "O63": [10.51, 2.56, 4.36], "O64": [3.48, 7.29, 1.2], "O65": [7.12, 10.67, 10.28], "O66": [7.86, 2.65, 5.19], "O67": [10.95, 5.73, 5.14], "O68": [5.98, 4.92, 0.96], "O69": [9.68, 0.44, 2.34], "O70": [9.35, 9.18, 1.2], "O71": [4.34, 11.2, 1.99], "O72": [1.4, 8.38, 5.66], "O73": [4.21, 7.08, 9.25], "O74": [0.95, 6.62, 7.83], "O75": [9.0, 7.33, 6.73], "O76": [7.11, 1.85, 1.99], "O77": [5.32, 4.84, 4.45], "O78": [6.61, 8.07, 11.09], "O79": [1.01, 10.21, 8.31], "O80": [9.51, 10.02, 7.08], "O81": [9.87, 11.61, 9.85], "O82": [7.02, 9.69, 2.68], "O83": [9.47, 8.56, 9.65], "O84": [2.6, 5.19, 10.42], "O85": [4.55, 2.83, 2.53], "O86": [6.02, 1.85, 10.33], "O87": [9.13, 4.42, 7.02], "O88": [7.72, 5.6, 4.8], "O89": [3.25, 4.88, 7.04], "Zn90": [2.38, 8.95, 0.52], "Zn91": [7.26, 0.97, 6.08], "Zn92": [7.14, 4.77, 10.0], "Zn93": [3.66, 4.05, 3.83], "Zn94": [3.07, 9.4, 5.75], "Zn95": [8.57, 9.28, 5.63], "Zn96": [1.99, 3.18, 6.99], "Zn97": [5.28, 6.62, 10.97], "Zn98": [5.12, -0.26, 0.12], "Zn99": [5.55, 1.21, 2.92], "Zn100": [2.28, 5.76, 1.36], "Zn101": [5.82, 2.95, 1.01], "Zn102": [2.97, 2.49, 1.53], "Zn103": [9.54, 2.65, 6.36], "Zn104": [2.14, 6.77, 9.43], "Pb105": [9.62, 3.79, 11.62]}}, "gap_in_hse06_ev": 2.5, "gap_in_r2scan_ev": 1.34, "levels": [{"charges": "+1/0", "above_valence_edge_in_hse06_ev": 2.19, "below_conduction_edge_in_hse06_ev": 0.32, "above_valence_edge_in_r2scan_ev": 1.17}, {"charges": "0/−1", "above_valence_edge_in_hse06_ev": 1.88, "below_conduction_edge_in_hse06_ev": 0.62, "above_valence_edge_in_r2scan_ev": 1.04}, {"charges": "+1/−1", "above_valence_edge_in_hse06_ev": 2.03, "below_conduction_edge_in_hse06_ev": 0.47, "above_valence_edge_in_r2scan_ev": 1.1}], "vertical_levels": [{"from_charge": "0", "to_charge": "+1", "above_valence_edge_in_hse06_ev": 0.79, "below_conduction_edge_in_hse06_ev": 1.71}, {"from_charge": "0", "to_charge": "−1", "above_valence_edge_in_hse06_ev": 2.75, "below_conduction_edge_in_hse06_ev": -0.25, "notes_on_hse06": ["Here it lies within the conduction band."]}, {"from_charge": "−1", "to_charge": "0", "above_valence_edge_in_hse06_ev": 0.94, "below_conduction_edge_in_hse06_ev": 1.56}], "u_by_charge_in_hse06_ev": {"0": -0.3}, "states_in_hse06": [{"charge": "+1", "unpaired_electrons": 0, "lowest_of_the_charges_tried_at_fermi_levels": "below 2.03 eV", "formation_energy_in_r2scan_ev": 2.48, "correction_included_in_hse06_ev": 0.27, "bonds_of_the_added_Pb": "O at 2.06, O at 2.07, O at 2.12, O at 2.18, O at 2.30, O at 2.36 Å", "other_minima": [{"uncorrected_energy_over_this_in_hse06_ev": 0.21, "unpaired_electrons": 0}], "unpaired_electrons_tried_in_either_method": [0], "starts": {"HSE06": 2, "r²SCAN": 13}, "largest_force_ev_per_angstrom": 0.046, "relaxed_positions_of_atoms_that_moved_over_0.15_angstrom": {"In15": [4.75, 8.92, 8.08], "In18": [7.03, 5.19, 3.0], "In20": [7.99, 1.26, 9.53], "In25": [8.75, 1.74, 3.55], "O43": [5.26, 4.62, 9.34], "O49": [8.96, 4.0, 2.88], "O56": [8.47, 3.3, 9.83], "O68": [6.74, 4.52, 1.04], "O73": [4.05, 7.18, 9.08], "O76": [7.4, 1.89, 1.9], "O80": [9.6, 10.03, 6.96], "O88": [7.69, 5.68, 4.93], "Zn90": [2.25, 9.03, 0.54], "Zn97": [5.06, 7.33, 10.69], "Zn99": [5.72, 1.24, 2.9], "Pb105": [9.19, 3.64, 11.73]}}, {"charge": "0", "unpaired_electrons": 1, "carriers": "on or beside the defect", "formation_energy_in_r2scan_ev": 3.65, "bonds_of_the_added_Pb": "O at 2.17, O at 2.18, O at 2.19, O at 2.19 Å", "atoms_with_most_spin": [{"atom": "O56", "spin": 0.28, "from_the_added_atom_angstrom": 2.2, "bonds": "Zn at 1.98, In at 2.13, Pb at 2.19, In at 2.47 Å"}, {"atom": "Pb105", "spin": 0.25}, {"atom": "O49", "spin": 0.14, "from_the_added_atom_angstrom": 2.2, "bonds": "In at 2.12, Pb at 2.19, In at 2.22, In at 2.34 Å"}], "unpaired_electrons_tried_in_either_method": [1], "starts": {"HSE06": 1, "r²SCAN": 17}, "largest_force_ev_per_angstrom": 0.026, "relaxed_positions_of_atoms_that_moved_over_0.15_angstrom": {"In20": [7.96, 1.29, 9.49], "O30": [0.79, 2.81, 11.48], "O45": [8.47, 1.22, 7.48], "O49": [8.89, 4.04, 2.82], "O56": [8.41, 3.36, 9.63], "O76": [7.15, 2.05, 2.06], "O80": [9.64, 10.02, 6.94], "Pb105": [9.36, 3.49, 11.61]}}, {"charge": "−1", "unpaired_electrons": 0, "carriers": "on or beside the defect", "lowest_of_the_charges_tried_at_fermi_levels": "above 2.03 eV", "formation_energy_in_r2scan_ev": 4.68, "correction_included_in_hse06_ev": -0.03, "bonds_of_the_added_Pb": "O at 2.25, O at 2.28, O at 2.31, O at 2.40 Å", "unpaired_electrons_tried_in_either_method": [0, 2], "starts": {"HSE06": 1, "r²SCAN": 18}, "largest_force_ev_per_angstrom": 0.031, "relaxed_positions_of_atoms_that_moved_over_0.15_angstrom": {"In20": [7.96, 1.35, 9.44], "O30": [0.93, 2.84, 11.6], "O43": [5.26, 4.68, 9.21], "O45": [8.49, 1.15, 7.44], "O49": [8.9, 4.02, 2.85], "O56": [8.34, 3.41, 9.38], "O76": [7.04, 2.11, 2.22], "O80": [9.71, 10.01, 6.9], "O83": [9.42, 8.67, 9.55], "Zn102": [2.81, 2.55, 1.57], "Pb105": [9.37, 3.33, 11.54]}}]}